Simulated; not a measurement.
{"formula": "Pa2Am4O11", "space_group": "C2", "property": "refractive index and optical absorption", "method": {"name": "r²SCAN by independent particles, moved to HSE06's gap, without excitons, local fields, phonons or spin–orbit coupling", "program": "dft", "known_error": "In our test on PbTe, whose gap spin–orbit coupling nearly closes, this method falsely made it a solar cell of 28% efficiency."}, "notes": ["Spin–orbit coupling, which is left out, splits a partly filled f shell, and may change the gap and this spectrum markedly.", "The onsets share the error of HSE06's gap. We have no test on such magnets, and in our tests on four magnetic dioxides of actinides HSE06 missed the measured gap by 0.3 eV on average.", "Coordinates of k are in the reciprocal axes of the conventional cell.", "The remaining notes are on the crystal's structure and ground state.", "Nearly all the compounds of Am from which the hull is built are copies of like elements' compounds, so a missing competing phase is likelier than usual.", "Few compounds of Pa have been made, so a missing competing phase is likelier than usual.", "A partly filled 5f shell has several states in r²SCAN, and a calculation can end in one that is up to 0.1 eV per atom above the lowest, with another gap and another ranking of the magnetic orders. In our tests against measurement, r²SCAN bound trivalent americium too weakly, by about 0.8 eV for each Am atom, and tetravalent by 0.4. So it can make americium divalent where it really isn't.", "The ground state's moments on americium are the spins alone, without the orbital moments that spin–orbit coupling brings. In trivalent americium, the usual kind, the orbital moment cancels the spin, so americium may really have no moment.", "r²SCAN puts the filled 5f levels of americium too high and the empty ones too low, so the real gap may be much wider than r²SCAN's, as it was by 1.5 to 2 eV in our tests of three dioxides.", "The ground state's two gaps alone don't show whether spin–orbit coupling has inverted the bands.", "With spin–orbit coupling a gap in r²SCAN is usually too narrow, unless the bands are inverted, so it needn't be nearer the real one than the gap without.", "r²SCAN can choose the wrong magnetic order, or give one to a crystal that really has none."], "caution": "Some of these results are doubtful; see the notes after them.", "structure": {"cell": {"a": 12.225, "b": 5.472, "c": 7.677, "beta": 108.04}, "sites": [["Pa", "4c", 0.1664, 0, 0.0851], ["Am", "4c", 0.0004, 0.5101, 0.241], ["Am", "4c", 0.1744, 0.978, 0.5867], ["O", "2a", 0, 0.2313, 0], ["O", "2a", 0, 0.7655, 0], ["O", "2b", 0, 0.7408, 0.5], ["O", "4c", 0.1617, 0.2441, 0.8316], ["O", "4c", 0.1612, 0.236, 0.33], ["O", "4c", 0.169, 0.7543, 0.3166], ["O", "4c", 0.1765, 0.744, 0.8529]], "relaxed_in": "r²SCAN", "starting_structure": "a guess, made by putting other elements into another crystal's structure, with its cell estimated from like compounds, by learned potentials and a fit to DFT's volumes"}, "values": {"refractive_index_at_long_wavelengths": 2.39, "electronic_permittivity": 5.73, "refractive_index_at_589_nm": 2.92, "refractive_index_at_589_nm_by_polarisation": {"at 13° from c": 2.77, "along b": 2.77, "at 31° from a": 3.21}, "birefringence_at_long_wavelengths": 0.046, "birefringence_at_589_nm": 0.439, "abbe_number": null, "onset_of_direct_absorption_at_1_per_μm_eV": 2.17, "onset_above_band_gap_eV": 0.04, "onset_of_direct_absorption_at_10_per_μm_eV": 2.22, "direct_absorption_at_589_nm_per_μm": 0, "efficiency_of_an_ideal_solar_cell_0.5_μm_thick_by_direct_absorption_percent": 18.7}, "ground_state": {"method": "r²SCAN", "program": "dft", "energy_above_hull_meV_per_atom": 37, "magnetic_order": "ferromagnetic", "kind_of_order_is_decided_in_this_method": false}, "notes_on_the_results": {"notes": ["Spin–orbit coupling takes much of r²SCAN's gap, so this spectrum, which lacks it, may be far from the real one.", "Every transition is moved up by 1.94 eV, which makes the least direct gap 2.17 eV, as in HSE06. The band gap in HSE06 is 2.13 eV, and without phonons nothing is absorbed between the two.", "The transition across r²SCAN's least direct gap, at a point near k = (0, 0.39, 0), is weak: its Kane energy 2|p|²/m is 0.02 eV, as a mean over polarisations. No transition at that point up to 3.0 eV higher has a mean Kane energy of 1 eV. But absorption is strong just above that gap, so the transition across the least direct gap doesn't describe the edge.", "The polarisations' onsets lie close together: their spread, from where one reaches 1 per μm to where all do, is 0.02 eV.", "Up to 9 eV, the mean ε₂, smoothed by 0.1 eV, has peaks of 3.9 at 2.3 eV, 3.7 at 3.8 eV and 5.2 at 6.7 eV.", "The mean index doesn't rise from 656 nm to 486, where it is 2.66 and 2.37, so it has no Abbe number.", "Sunlight (AM1.5G) offers 11.8 mA/cm² above the band gap of 2.13 eV, of which a film 500 nm thick on a mirror, with no reflection at its front, absorbs 11.1. With only the radiative loss of a perfect absorber with that gap, a film's efficiency would be 18.7%. That is as uncertain as the absorption near the edge.", "The shift exceeds the gap that it corrects, so the strength of the absorption near the edge is uncertain. Where that absorption is strong, the index is uncertain too, even at long wavelengths. In a magnet one shift for all transitions is crude, and those within an ion's own shell, which colour many such crystals, are missing. With Pa and Am, spin–orbit coupling could lower the edge by anything from almost nothing to about 1.2 eV, and no value from this spectrum is corrected for that. If p, d or f levels of Pa and Am form a band edge, spin–orbit coupling mixes them, which can brighten a weak or forbidden transition, though not one that parity forbids. r²SCAN misplaces the f levels of Pa and Am, so the transitions from or to them are unreliable.", "The remaining notes are on the crystal's structure and ground state.", "The magnetic order is undecided, since the lowest states are too close to rank with confidence."]}, "run_times": {"this_property": ["HSE06 single point with band energies, 2 runs (17 atoms, 30 k-points, bands at 5 k-points, spin-polarised): 3.2 to 14 min each on 16 vCPUs.", "PBEsol+U single point, 2 runs (17 atoms, 15 k-points, spin-polarised): 77 to 79 s each on 4 vCPUs (Intel Xeon).", "PBEsol+U search for the lowest filling of the orbitals (17 atoms, 15 k-points, spin-polarised, light settings): 2.3 min on 4 vCPUs (Intel Xeon).", "r²SCAN single point with independent-particle optics, 2 runs (17 atoms, 196 k-points, spin-polarised): 2.7 min (1 k-point for the optics, 93 empty bands) and 19 min (125 empty bands, k·p interpolation between the k-points) on 16 vCPUs (Intel Xeon).", "Together these used 11 vCPU-hours."]}}